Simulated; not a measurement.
{"formula": "Ag3AsO4", "space_group": "P-43n", "property": "electronic permittivity and Born charges", "method": {"name": "HSE06 perturbation theory, with the ions held, on the structure from r²SCAN", "program": "dft", "known_error": "In our tests of HSE06 on 19 crystals without moments, the electronic permittivity was typically 2% from the measured one, and at worst 35% too low."}, "notes": ["The indices and the reflectance, at normal incidence, hold well below the gap and above the vibrations, and the polarisability is by Clausius and Mossotti's relation.", "Tensors have x along a and y in the plane of a and b, and a Born tensor is that of the atom at its site's listed position, with a row for each direction of the field.", "The remaining notes are on the crystal's structure and ground state.", "A real form can lie above another if it is made at high pressure or temperature. DFT can also misrank two forms, as r²SCAN puts rutile above anatase, and hcp Co above bcc.", "r²SCAN puts Cu's and Ag's filled d levels too high, so such a compound's gap is typically 0.8 to 1.5 eV too narrow, and can close."], "caution": "Some of these results are doubtful; see the notes after them.", "structure": {"cell": {"a": 6.139}, "sites": [["Ag", "6c", 0.25, 0.5, 0], ["As", "2a", 0, 0, 0], ["O", "8e", 0.1601, 0.1601, 0.1601]], "relaxed_in": "r²SCAN", "starting_structure": "a calculated one from the Materials Project"}, "values": {"electronic_permittivity": 4.02, "refractive_index": 2.01, "principal_refractive_indices": [2.005, 2.005, 2.005], "birefringence": 0.0, "reflectance_below_the_gap": 0.112, "electronic_polarisability_Å3_per_formula_unit": 13.9, "electronic_permittivity_tensor": [[4.02, 0, 0], [0, 4.02, 0], [0, 0, 4.02]], "born_charges_e": [{"site": "Ag", "mean": 1.36, "tensor": [[0.87, 0, 0], [0, 1.61, -0.1], [0, 0.1, 1.61]]}, {"site": "As", "mean": 3.42}, {"site": "O", "mean": -1.87, "tensor": [[-1.87, -0.33, -0.27], [-0.27, -1.87, -0.33], [-0.33, -0.27, -1.87]]}]}, "ground_state": {"method": "r²SCAN", "program": "dft", "energy_above_hull_meV_per_atom": 9, "magnetic_order": "none"}, "notes_on_the_results": {"notes": ["Where the gap without exact exchange is narrow or closed, as it is here, HSE06's electronic permittivity can be far off.", "The structure's stability wasn't tested in HSE06. In r²SCAN a vibration at Γ is imaginary, at 29i cm⁻¹.", "The remaining notes are on the crystal's structure and ground state.", "The crystal lies 9 meV per atom above another structure of this formula, one built by analogy with a form of Ag₃VO₄, in space group C2/c."]}, "run_times": {"this_property": ["HSE06 single point (16 atoms, 32 k-points): 23 s on 16 vCPUs (AMD EPYC).", "HSE06 DFPT permittivity and Born charges with their ground state (16 atoms, 32 k-points): 3.2 min on 16 vCPUs (AMD EPYC).", "Together these used 57 vCPU-minutes."]}}